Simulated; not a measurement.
{"formula": "LaCeMn2Sb2O2", "space_group": "P4mm", "property": "refractive index and optical absorption", "method": {"name": "r²SCAN by independent particles, moved to HSE06's gap, without excitons, local fields, phonons or spin–orbit coupling", "program": "dft", "known_error": "We have no test on magnets, and in our tests on 54 other crystals with direct gaps over 1.2 eV, it missed the refractive index measured below the gap by 3% on average."}, "notes": ["Spin–orbit coupling, which is left out, splits a partly filled f shell, and may change the gap and this spectrum markedly.", "HSE06 can hold up moments and open a false gap in a compound that is really a metal, as many with one d electron or a mixed valence are.", "The onsets share the error of HSE06's gap. In our tests on 44 magnetic insulators of 3d metals, HSE06 missed the measured gap, mostly an edge of absorption, by 0.7 eV on average, and was usually too wide.", "The remaining notes are on the crystal's structure and ground state.", "r²SCAN leaves the 4f electron of trivalent Ce at the Fermi level, which can make an insulator a metal. A partly filled 4f shell has several states in r²SCAN, and a calculation can end in one that is up to 0.1 eV per atom above the lowest.", "Beside the open 4f shell of trivalent Ce, Eu or Yb, the gap in r²SCAN usually opens at the 4f levels, and was 4 to 8 times too narrow in our tests on five oxides.", "r²SCAN can choose the wrong magnetic order, or give one to a crystal that really has none."], "caution": "Some of these results are doubtful; see the notes after them.", "values": {"refractive_index_at_long_wavelengths": 2.93, "electronic_permittivity": 8.58, "refractive_index_at_589_nm": 3.47, "refractive_index_at_589_nm_by_polarisation": {"across c": 3.65, "along c": 3.08}, "birefringence_at_long_wavelengths": 0.151, "birefringence_at_589_nm": 0.585, "abbe_number": null, "onset_of_direct_absorption_at_1_per_μm_eV": 1.47, "onset_above_band_gap_eV": 0.32, "onset_of_direct_absorption_at_10_per_μm_eV": 2.22, "direct_absorption_at_589_nm_per_μm": 2.4, "efficiency_of_an_ideal_solar_cell_0.5_μm_thick_by_direct_absorption_percent": 21.7}, "structure": {"cell": {"a": 4.229, "c": 9.557}, "sites": [["La", "1a", 0, 0, 0], ["Ce", "1b", 0.5, 0.5, 0.2368], ["Mn", "2c", 0.5, 0, 0.6168], ["Sb", "1a", 0, 0, 0.4375], ["Sb", "1b", 0.5, 0.5, 0.7965], ["O", "2c", 0.5, 0, 0.1206]], "relaxed_in": "r²SCAN", "starting_structure": "a calculated one from the Open Quantum Materials Database"}, "ground_state": {"method": "r²SCAN", "program": "dft", "energy_above_hull_meV_per_atom": 0, "magnetic_order": "ferrimagnetic", "kind_of_order_is_decided_in_this_method": false}, "notes_on_the_results": {"notes": ["Every transition is moved up by 1.10 eV, which makes the least direct gap 1.43 eV, as in HSE06. The band gap in HSE06 is 1.15 eV, and without a phonon or the flip of a spin nothing is absorbed between the two.", "The transition across r²SCAN's least direct gap, at M, is forbidden or nearly so: its Kane energy 2|p|²/m is under 0.01 eV. The first transition at that point whose mean Kane energy is 1 eV or more lies 2.50 eV higher.", "The polarisations' onsets lie close together: their spread, from where one reaches 1 per μm to where all do, is 0.06 eV.", "Up to 8 eV, the mean ε₂, smoothed by 0.1 eV, has peaks of 0.84 at 1.7 eV, 12 at 3.8 eV, 7.9 at 5.2 eV and 9.9 at 6.3 eV.", "Light of 589 nm lies above the direct gap, so the index there is the real part of a complex one, which we haven't tested and which can change fast with the wavelength. The mean index rises by 0.2650 from 656 to 486 nm, for an Abbe number of 9.4, which doesn't count, since the crystal absorbs at or near those wavelengths.", "Sunlight (AM1.5G) offers 42.4 mA/cm² above the band gap of 1.15 eV, of which a film 500 nm thick on a mirror, with no reflection at its front, absorbs 27.9 by direct transitions. With only the radiative loss of a perfect absorber with that gap, a film's efficiency would be 21.7%. That is as uncertain as the absorption near the edge.", "The shift exceeds the gap that it corrects, so the strength of the absorption near the edge is uncertain. Where that absorption is strong, the index is uncertain too, even at long wavelengths. In a magnet one shift for all transitions is crude, and those within an ion's own shell, which colour many such crystals, are missing. Its magnetic order, with its orbitals, has less symmetry than the given structure, and so adds to any difference between polarisations. Domains, or warmth, would average that part out. If p, d or f levels of Sb form a band edge, spin–orbit coupling mixes them, which can brighten a weak or forbidden transition, though not one that parity forbids. r²SCAN misplaces the f levels of La and Ce, so the transitions from or to them are unreliable.", "The order of its spins splits polarisations that the given structure makes alike, so the spread of the onsets is unsure, and the birefringence may owe something to that order.", "The remaining notes are on the crystal's structure and ground state.", "The magnetic order is undecided, since most of the net moment is that of Ce spins, alone or in chains or layers, on which the other spins' couplings largely cancel, and no order was obtained that differs only in that these alternate.", "In its magnetic order, a distortion shifts atoms by up to 0.01 Å, which is averaged out in the structure that is given."]}, "run_times": {"this_property": ["HSE06 single point with band energies (8 atoms, 75 k-points, bands at 7 k-points, spin-polarised): 3.2 min on 16 vCPUs (AMD EPYC).", "r²SCAN single point with independent-particle optics, 2 runs (8 atoms, 252 k-points, spin-polarised): 1.8 min (1 k-point for the optics, 45 empty bands) and 25 min (67 empty bands, k·p interpolation between the k-points) on 4 vCPUs.", "Together these used 2.7 vCPU-hours."]}}